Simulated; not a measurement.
{"formula": "Ba2(OH)2ICl", "space_group": "P3m1", "property": "Bader charges", "method": {"name": "r²SCAN, with Bader's analysis of the density", "program": "our DFT code", "known_error": "In our tests on over 100 crystals, our DFT code's and VASP's mean charges of an element differed by 0.01 e in the median, and by about 0.3 e at most, in perchlorates, where our DFT code's match a calculation with all the electrons."}, "notes": ["A Bader charge is not an oxidation state: in a salt it's usually smaller, and in an alloy it also counts how the atoms share the space.", "Our own script averages the atoms' charges, and gives any maximum of the density on a bond between two like atoms of a non-metal or metalloid to those atoms.", "The values leave out spin–orbit coupling.", "The remaining notes are on the crystal's structure and ground state.", "The gap in r²SCAN is typically 20 to 30% too narrow, by our tests.", "With spin–orbit coupling a gap in r²SCAN is usually too narrow, so it needn't be nearer the real one than the gap without."], "values": {"mean_charges_e": {"Ba": 1.6, "O": -1.35, "H": 0.54, "I": -0.76, "Cl": -0.83}, "mean_basin_volumes_Å3": {"Ba": 27.2, "O": 20.0, "H": 3.5, "I": 52.6, "Cl": 36.9}}, "structure": {"cell": {"a": 4.493, "c": 11.108}, "sites": [["Ba", "1a", 0, 0, 0], ["Ba", "1b", "1/3", "2/3", 0.4606], ["O", "1c", "2/3", "1/3", 0.4026], ["O", "1c", "2/3", "1/3", 0.9416], ["H", "1c", "2/3", "1/3", 0.3156], ["H", "1c", "2/3", "1/3", 0.8544], ["I", "1a", 0, 0, 0.6792], ["Cl", "1b", "1/3", "2/3", 0.174]], "relaxed_in": "r²SCAN", "starting_structure": "a calculated one from the Open Quantum Materials Database"}, "ground_state": {"method": "r²SCAN", "program": "our DFT code", "energy_above_hull_meV_per_atom": 25, "magnetic_order": "none"}, "run_times": {"this_property": ["Our DFT code, r²SCAN single point with Bader charges (8 atoms, 243 k-points): 21 s on 4 vCPUs (Intel Xeon)."]}}